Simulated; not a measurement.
{"formula": "MoSeS", "space_group": "P6_3mc", "property": "Seebeck coefficient against doping and temperature", "of": {"carriers": "electrons"}, "method": {"name": "Boltzmann equation at a constant relaxation time, on r²SCAN's bands with spin–orbit coupling and without rVV10", "program": "The DFT code and BoltzTraP2 26.3.1", "known_error": "In our tests on 18 doped crystals with gaps under 1 eV in r²SCAN, it missed 76 measured coefficients by 24 μV/K in the median, and nine in ten by under 100. Our checks add no k-points between the lines that a note describes, so a value can occasionally be off by several times what they show, above all where many bands cross near an edge, as in a supercell."}, "notes": ["Each mass is that of one parabolic band with as many electrons and the same conductivity or Seebeck coefficient. Those are of the electrons alone, and count the undoped crystal's own among them.", "The values without an axis are for grains of all orientations side by side.", "While one sign of carrier conducts, the coefficient depends on how the relaxation time changes with energy, and not on its length. The second set of values has scattering in proportion to the density of states, which in doped crystals missed measurements by more, nearly always falling short, and sometimes had the wrong sign.", "Doping only moves the Fermi level in the static crystal's bands, which is crude at 10²¹ per cm³. Phonon drag and polarons are left out, and whether the crystal can be so doped or so heated isn't calculated."], "caution": "Some of these results are doubtful; see the notes after them.", "structure": {"cell": {"a": 3.238, "c": 12.733}, "sites": [["Mo", "2b", "1/3", "2/3", 0], ["Se", "2b", "1/3", "2/3", 0.367], ["S", "2b", "1/3", "2/3", 0.6195]], "relaxed_in": "r²SCAN+rVV10", "starting_structure": "a calculated one from the Open Quantum Materials Database"}, "values": {"net_doping_per_cm3": [1e+18, 1e+19, 1e+20, 1e+21], "seebeck_coefficient_microvolt_per_K": {"300 K": [-594, -397, -210, -87], "600 K": [-707, -509, -315, -145], "900 K": [-497, -562, -371, -185]}, "seebeck_coefficient_with_scattering_by_density_of_states_microvolt_per_K": {"300 K": [-529, -332, -148, null], "600 K": [-624, -428, -235, null], "900 K": [null, -465, -294, -118]}, "seebeck_coefficient_by_axis_microvolt_per_K": {"a": {"300 K": [-596, -399, -214, -92], "600 K": [-713, -515, -321, -149], "900 K": [-483, -566, -374, -186]}, "c": {"300 K": [-589, -392, -204, null], "600 K": [-694, -497, -302, -136], "900 K": [-531, -556, -363, -182]}}, "conductivity_over_relaxation_time_1e18_per_ohm_m_s": {"300 K": [0.043, 0.43, 4.2, 37], "600 K": [0.038, 0.38, 3.8, 34], "900 K": [0.05, 0.33, 3.3, 30]}, "conductivity_over_relaxation_time_by_axis_1e18_per_ohm_m_s": {"a": {"300 K": [0.042, 0.41, 4.1, 39], "600 K": [0.038, 0.38, 3.8, 36], "900 K": [0.053, 0.34, 3.4, 32]}, "c": {"300 K": [0.046, 0.46, 4.5, 35], "600 K": [0.038, 0.38, 3.7, 31], "900 K": [0.046, 0.32, 3.1, 27]}}, "undoped_seebeck_coefficient_microvolt_per_K": {"600 K": -145, "900 K": -85}, "undoped_seebeck_coefficient_with_scattering_by_density_of_states_microvolt_per_K": {"600 K": 526, "900 K": 406}, "undoped_seebeck_coefficient_by_axis_microvolt_per_K": {"a": {"600 K": -96, "900 K": -56}, "c": {"600 K": -261, "900 K": -158}}, "undoped_conductivity_over_relaxation_time_1e18_per_ohm_m_s": {"600 K": 0.00098, "900 K": 0.038}, "undoped_conductivity_over_relaxation_time_by_axis_1e18_per_ohm_m_s": {"a": {"600 K": 0.001, "900 K": 0.04}, "c": {"600 K": 0.00087, "900 K": 0.032}}, "undoped_carriers_of_each_sign_per_cm3": {"600 K": 1.4e+16, "900 K": 5.8e+17}, "fermi_level_above_the_conduction_band_bottom_eV": {"300 K": [-0.11, -0.05, 0.02, 0.14], "600 K": [-0.29, -0.17, -0.04, 0.12], "900 K": [-0.47, -0.31, -0.13, 0.08]}, "conductivity_mass_in_electron_masses": {"300 K": [0.65, 0.65, 0.67, 0.75], "600 K": [0.74, 0.74, 0.75, 0.82], "900 K": [0.85, 0.85, 0.86, 0.93]}, "seebeck_mass_in_electron_masses": {"300 K": [2.2, 2.2, 2.3, 3.0], "600 K": [2.6, 2.6, 2.7, 2.9], "900 K": [2.7, 2.7, 2.8, 2.8]}, "highest_power_factor_over_relaxation_time_1e10_W_per_m_K2_s": {"300 K": 28, "600 K": 72, "900 K": 100}, "doping_at_that_power_factor_per_cm3": {"300 K": 9e+20, "600 K": 1e+21, "900 K": 1e+21}, "seebeck_coefficient_at_that_power_factor_microvolt_per_K": {"300 K": -90, "600 K": -145, "900 K": -185}, "with_a_coefficient_of_at_least_100_microvolt_per_K": {"highest_power_factor_over_relaxation_time_1e10_W_per_m_K2_s": {"300 K": 28}, "doping_at_that_power_factor_per_cm3": {"300 K": 7e+20}, "seebeck_coefficient_at_that_power_factor_microvolt_per_K": {"300 K": -100}}, "gap_of_these_bands_eV": 0.94}, "ground_state": {"method": "r²SCAN+rVV10", "program": "dft", "energy_above_hull_meV_per_atom": 6, "magnetic_order": "none"}, "notes_on_the_results": {"notes": ["The undoped crystal's own electrons and holes change the coefficient by 10 μV/K or more up to 10¹⁸ per cm³ at 900 K, and the second set's often at heavier doping and lower temperature too. Those values hang on the gap, and on giving electrons and holes the same relaxation time. r²SCAN usually makes a gap too narrow. HSE06 gives these bands a gap of 1.35 eV.", "The bands have a gap of 0.94 eV, against a gap of 0.95 eV without spin–orbit coupling.", "The sums count the calculated bands' states within 1.2 eV of the band edges, with BoltzTraP2's limit on the Fermi function's argument (fd._FD_XMAX) set to 60. For the second set, our script finds the mean squared velocity at each energy in bins of 0.005 meV, on up to eight randomly shifted k-meshes.", "BoltzTraP2 interpolated the bands from 322 k-points that symmetry leaves distinct, and misses further points near the edges by about 1 meV. The crystal's lattice planes lie up to 12.7 Å apart, so each k-point near a band edge was put on a line of 12 across the zone, at right angles to those planes. As a check, the sums were repeated with lines of half as many, and with a Fourier series that is smoother from one line to the next, each time with other random shifts. That changes the given tables of Seebeck coefficients and conductivities by 5% or less, with a coefficient's size taken as at least 86 μV/K and at most 500. Any that it changes by over 5%, or doesn't give, is null, as is an axis's coefficient wherever its conductivity is. So is any mass or power factor that rests on one, or itself changes by over 10%, or whose best doping isn't settled.", "The undoped values hang on the gap, and the coefficient above all on the assumption that electrons and holes have the same relaxation time. At 600 and 900 K the two sets disagree even in its sign, so the bands alone don't settle it. At 600 K they hold only for a perfect crystal, since a real one's defects can outnumber so few carriers. At 300 K so few carriers cross the gap that they aren't given.", "The highest power factor is sought among the dopings of 10¹⁷ to 10²¹ per cm³ that give the coefficient the carriers' own sign, and leave the Fermi level within 0.5 eV of the gap. At 600 and 900 K it is still rising at one of those limits. At 300 K its coefficient is under 100 μV/K in size, so the carriers' own conduction of heat would leave a poor thermoelectric.", "The remaining notes are on the crystal's structure and ground state.", "At its size, the gap in r²SCAN+rVV10 is typically 20 to 40% too narrow, by our tests, and can be under half the real one."]}, "run_times": {"this_property": ["r²SCAN single point, 2 runs (6 atoms): 5 s (98 k-points) and 7 s (432 k-points) on 4 vCPUs (AMD EPYC).", "r²SCAN single point with band energies, 3 runs (6 atoms, 300 k-points): from 8 s (bands at 20 k-points) to 13 s (bands at 124 k-points) on 4 vCPUs (AMD EPYC), summing to 29 s.", "r²SCAN+SOC single point with band energies, 2 runs (6 atoms, 243 k-points): 10 s (bands at 38 k-points) and 17 s (bands at 110 k-points) on 16 vCPUs (AMD EPYC).", "r²SCAN+SOC single point with band energies, 2 runs (6 atoms, 243 k-points): 12 s (bands at 10 k-points) and 3.1 min (bands at 206 k-points) on 4 vCPUs.", "BoltzTraP2, band interpolation and Boltzmann transport, 3 runs (6 atoms, 12 bands): from 25 s (322 irreducible k-points) to 28 s (202 irreducible k-points) on 4 vCPUs (AMD EPYC), summing to 80 s.", "Together these used 29 vCPU-minutes."]}}